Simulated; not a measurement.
{"formula": "CoNi9Ge2", "space_group": "P4/mmm", "property": "Bader charges", "method": {"name": "r²SCAN, with Bader's analysis of the density", "program": "our DFT code", "known_error": "In our tests on over 100 crystals, our DFT code's and VASP's mean charges of an element differed by 0.01 e in the median, and by about 0.3 e at most, in perchlorates, where our DFT code's match a calculation with all the electrons."}, "notes": ["A Bader charge is not an oxidation state: in a salt it's usually smaller, and in an alloy it also counts how the atoms share the space.", "Our own script averages the atoms' charges, and gives any maximum of the density on a bond between two like atoms of a non-metal or metalloid to those atoms.", "Electrons between the atoms, as in an electride, count as an atom's unless the density has a maximum there.", "The remaining notes are on the crystal's structure and ground state.", "r²SCAN puts the magnetic metals Cr, Fe and Co too low in energy beside many of their compounds, so one that has been made can seem unstable, most of all where that element is among its competing phases.", "r²SCAN can give a metal moments that are too large, or that the real one lacks, and can choose the wrong order."], "caution": "The crystal's structure or ground state is in some doubt; see the notes after the results.", "structure": {"cell": {"a": 3.523, "c": 10.559}, "sites": [["Co", "1a", 0, 0, 0], ["Ni", "1c", 0.5, 0.5, 0], ["Ni", "2e", 0, 0.5, 0.5], ["Ni", "2h", 0.5, 0.5, 0.3329], ["Ni", "4i", 0, 0.5, 0.1636], ["Ge", "2g", 0, 0, 0.3324]], "relaxed_in": "r²SCAN", "starting_structure": "a calculated one from the Alexandria database"}, "values": {"mean_charges_e": {"Co": 0.27, "Ni": -0.07, "Ge": 0.2}, "mean_basin_volumes_Å3": {"Co": 10.3, "Ni": 10.7, "Ge": 12.3}}, "ground_state": {"method": "r²SCAN", "program": "our DFT code", "energy_above_hull_meV_per_atom": 21, "magnetic_order": "ferromagnetic", "kind_of_order_is_decided_in_this_method": false}, "notes_on_the_results": {"notes": ["The remaining notes are on the crystal's structure and ground state.", "The magnetic order is undecided, since the lowest states are too close to rank with confidence."]}, "run_times": {"this_property": ["Our DFT code, r²SCAN single point with Bader charges (12 atoms, 784 k-points, spin-polarised): 38 s on 16 vCPUs (AMD EPYC)."]}}